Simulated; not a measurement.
{"formula": "Y3Ir2In3", "space_group": "P-62m", "property": "phonon-limited electrical resistivity", "method": {"name": "Harmonic phonons and their coupling to the electrons by linear response in PBEsol, with spin–orbit coupling, and then the Boltzmann equation, whose result our own script scales to the converged plasma energy", "program": "dft", "known_error": "In our tests on 16 heavy metals it gave 0.6 to 1.3 times the measured resistivities, and typically 0.85 times."}, "notes": ["The mesh of phonons stands for a supercell 11 Å wide. The electrons' smearing of 0.4 eV, with which the phonons were calculated, can hide a weak charge-density wave. For the sums over the Fermi surface, the phonons and their coupling were interpolated onto a much denser mesh.", "The resistivity that is given without an axis is the inverse of the conductivity's mean over directions, the mean free path is a mean too, and the plasma energy a root mean square.", "In our tests on 19 superconductors, which were without spin–orbit coupling, λ in PBEsol missed the value inferred from experiment by a factor of 1.4 on average.", "It's in PBEsol since we don't run r²SCAN's linear response with spin–orbit coupling."], "caution": "Some of these results are doubtful; see the notes after them.", "values": {"resistivity_300K_microohm_cm": 66, "resistivity_by_axis_300K_microohm_cm": {"a": 85, "c": 46}, "resistivity_rise_300K_percent_per_K": 0.34, "resistivity_77K_microohm_cm": 14, "resistivity_of_8nm_wire_along_best_of_three_axes_300K_microohm_cm": 54, "current_weighted_mean_free_path_300K_nm": 3.4, "drude_lifetime_300K_fs": 6.5, "electronic_thermal_conductivity_by_wiedemann_franz_300K_W_per_m_K": 11, "plasma_energy_eV": 3.4, "plasma_energy_by_axis_eV": {"a": 2.8, "c": 4.4}, "root_mean_square_fermi_speed_1e6_m_per_s": 0.39, "states_of_both_spins_at_fermi_level_per_eV_per_atom": 0.64, "electron_phonon_coupling_lambda": 0.57, "transport_electron_phonon_coupling": 0.67, "phonon_energy_below_which_half_of_the_transport_coupling_lies_meV": 9.4, "phonon_energy_below_which_half_of_the_resistivity_at_77K_lies_meV": 8.5}, "structure": {"cell": {"a": 7.551, "c": 3.707}, "sites": [["Y", "3f", 0.4207, 0, 0], ["Ir", "2d", "1/3", "2/3", 0.5], ["In", "3g", 0.7636, 0, 0.5]], "relaxed_in": "r²SCAN", "starting_structure": "a calculated one from the Alexandria database"}, "ground_state": {"method": "r²SCAN", "program": "dft", "energy_above_hull_meV_per_atom": 48, "magnetic_order": "none"}, "notes_on_the_results": {"notes": ["The values aren't for the structure given, but for the one to which it relaxes again in PBEsol without spin–orbit coupling, where its volume is 2.9% smaller.", "In μΩ cm, the resistivity is 1207 times the transport coupling, λ_tr, over the square of the plasma energy in eV, times 0.98 for how fully 300 K excites the phonons, and times 0.95 for the rest: the current favours the states that scatter least, and the bands change within kT of the Fermi level. The rise with temperature and the value at 77 K are by Ziman's formula, which at 77 K lay 10 to 80% above the full Boltzmann equation in our tests.", "The wire is a square one along c, the best of three directions at right angles, whose walls scatter every electron diffusely. Wires in other directions may differ: in our two tests on cubic metals, they gave up to 7% more in NiAl, and about twice as much in ReO₃.", "The mean free path isn't scaled to the converged plasma energy, and its convergence with the mesh for the Fermi surface wasn't checked. With an eighth of the points on the mesh for the Fermi surface, the resistivity comes out within 1%, and the wire's differs by 1%. The full mesh's density of states is within 3% of the converged one. The phonons' own mesh wasn't refined. At q = (0, 0, 0.5) and q = (0.5, 0, 0.5) in the reciprocal axes of the cell that is given, where a distortion would double the primitive cell, the phonons are merely interpolated, so an instability there could be missed."]}, "run_times": {"this_property": ["PBEsol single point, 2 runs (8 atoms): 7 s (54 k-points) and 14 s (686 k-points) on 4 vCPUs (Intel Xeon).", "PBEsol relaxation (8 atoms, 250 k-points, 4 steps): 16 s on 4 vCPUs (Intel Xeon).", "PBEsol+SOC DFPT electron–phonon coupling with its ground state, Boltzmann resistivity and Eliashberg equations (8 atoms, 324 k-points, 12-point q-mesh, 6,144-point fine k- and q-mesh): 34 min on 60 vCPUs (Intel Xeon).", "Together these used 34 vCPU-hours."]}}